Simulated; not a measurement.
{"formula": "Zr3Rh2", "space_group": "P4/mmm", "property": "Bader charges", "method": {"name": "r²SCAN, with Bader's analysis of an all-electron density by linearised augmented plane waves (LAPW), on the structure that was relaxed by PAW", "program": "The DFT code, after a first analysis in the DFT code", "known_error": "LAPW is used since a first analysis by PAW showed a very flat density between the atoms. There a small change of the density can create, remove or multiply the electrons outside the atoms, and the DFT code warns that even a small error or strain can change an atom's charge by over 1 e. We give no figure for LAPW's own error, and these values are for one functional, one volume and one k-mesh, and for its default basis. A larger basis can still change or remove a faint maximum."}, "notes": ["Sites are numbered by element in the order of the structure's list, and are given only where an element's atoms differ by 0.05 e or more.", "A Bader charge is not an oxidation state: in a salt it's usually smaller, and in an alloy it also counts how the atoms share the space.", "Our own script averages the atoms' charges, and gives any maximum of the density on a bond between two like atoms of a non-metal or metalloid to those atoms.", "Electrons between the atoms, as in an electride, count as an atom's unless the density has a maximum there."], "structure": {"cell": {"a": 3.329, "c": 16.867}, "sites": [["Zr", "1a", 0, 0, 0], ["Zr", "1d", 0.5, 0.5, 0.5], ["Zr", "2g", 0, 0, 0.1891], ["Zr", "2g", 0, 0, 0.3783], ["Rh", "2h", 0.5, 0.5, 0.0944], ["Rh", "2h", 0.5, 0.5, 0.2804]], "relaxed_in": "r²SCAN", "starting_structure": "a calculated one from the Alexandria database"}, "values": {"mean_charges_e": {"Zr": 1.09, "Rh": -1.61}, "charges_of_unlike_sites_e": {"Zr1": 1.59, "Zr2": 0.22, "Zr3": 1.59, "Zr4": 0.79, "Rh1": -1.58, "Rh2": -1.64}, "mean_basin_volumes_Å3": {"Zr": 16.3, "Rh": 22.1}, "electrons_outside_the_atoms_per_formula_unit": 0.06}, "ground_state": {"method": "r²SCAN", "program": "dft", "energy_above_hull_meV_per_atom": 47, "magnetic_order": "none"}, "notes_on_the_results": {"notes": ["The density has maxima away from the nuclei, whose 0.06 electrons per formula unit belong to no atom.", "Those maxima are faint: on the way to a nearby nucleus the density falls by at most 0.05%. The charges of a formula unit's atoms add up to the electrons outside the atoms, and so depend on them too.", "A run by PAW on the same build, with a cutoff of 700 eV, has 0.05 electrons per formula unit outside the atoms, and the same charges within 0.01 e."]}, "run_times": {"this_property": ["r²SCAN single point with Bader charges (10 atoms, 484 k-points): 44 s on 4 vCPUs (AMD EPYC).", "r²SCAN all-electron LAPW single point with Bader charges (10 atoms, 484 k-points): 3.7 min on 4 vCPUs (Intel Xeon).", "r²SCAN single point with Bader charges (10 atoms, 484 k-points, 700 eV cutoff): 46 s on 4 vCPUs (Intel Xeon).", "Together these used 21 vCPU-minutes."]}}